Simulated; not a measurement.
{"formula": "Nb2Rh9Cu", "space_group": "P4/mmm", "property": "orbital make-up of the electronic states", "method": {"name": "r²SCAN, with Löwdin's projections of the states", "program": "our DFT code", "known_error": "In our tests on 61 crystals, our DFT code and VASP agreed within 0.05 eV on a centre and 1 point on a share nine times in ten, but another choice of orbitals often changes a share by 10 to 60% of itself, and typically moves a centre by 0.1 eV, or by 0.3 for an early metal's d and 0.7 for a metal's p."}, "notes": ["Our DFT code projects the states on free atoms' orbitals, made orthogonal by Löwdin's method, and our own script averages over energy, so counts and shares are approximate.", "A shell's centre is the mean energy of the middle 80% of its filled states, over all its element's atoms, and its marks are the means around their 10% and 90% points. Its count includes its share of the bonds, so a formally empty shell has one too.", "Energies are from the Fermi level, and states are counted down to −12 eV, or −17 for Nb 4d. A shell may have gaps between its marks, so its centre is a mean and needn't be a level. Weight in a distant band can pull a mark far out, and the centre too.", "Densities of states are of both spins, and are converged to about 5%, except beside narrow peaks and in dips. Those at the Fermi level are averaged over about 0.1 eV, so beside a steep edge they take in its tail.", "The rest of the states lies in shells that aren't named, such as most elements' outer s, or in no orbital, as between the atoms. Most metals' empty p shells aren't projected on, so their neighbours' counts and shares take in part of that weight."], "values": {"filled_shells": {"Nb 4d": {"electrons_per_atom": 4.0, "centre_eV": -3.23, "lower_mark_eV": -5.4, "upper_mark_eV": -0.8}, "Rh 4d": {"electrons_per_atom": 8.2, "centre_eV": -2.9, "lower_mark_eV": -5.1, "upper_mark_eV": -0.7}, "Cu 3d": {"electrons_per_atom": 9.7, "centre_eV": -2.57, "lower_mark_eV": -4.2, "upper_mark_eV": -1.1}}, "states_at_the_fermi_level_per_eV_per_atom": 0.86, "mean_states_per_eV_per_atom_in_ranges_from_the_fermi_level": {"−1.5 to 0 eV": 1.24, "−0.3 to 0 eV": 0.88, "0 to 0.3 eV": 0.68, "0 to 1.5 eV": 0.59}, "shares_at_the_fermi_level_percent": {"Rh 4d": 73, "Nb 4d": 10, "Cu 3d": 4, "the rest": 12}, "states_at_the_fermi_level_per_eV_per_atom_of_its_element": {"Nb 4d": 0.54, "Rh 4d": 0.84, "Cu 3d": 0.43}}, "structure": {"cell": {"a": 3.842, "c": 11.465}, "sites": [["Nb", "2g", 0, 0, 0.3271], ["Rh", "1c", 0.5, 0.5, 0], ["Rh", "2e", 0, 0.5, 0.5], ["Rh", "2h", 0.5, 0.5, 0.3326], ["Rh", "4i", 0, 0.5, 0.164], ["Cu", "1a", 0, 0, 0]], "relaxed_in": "r²SCAN", "starting_structure": "a calculated one from the Alexandria database"}, "ground_state": {"method": "r²SCAN", "program": "our DFT code", "energy_above_hull_meV_per_atom": 25, "magnetic_order": "none"}, "notes_on_the_results": {"notes": ["Within 1.5 eV of the Fermi level the density of states, per eV and atom and averaged over about 0.1 eV, is highest (1.60) at −1.20 eV. Within 1.5 eV of the Fermi level it is lowest (0.22) at +1.25 eV."]}, "run_times": {"this_property": ["Our DFT code, r²SCAN single point with density of states (12 atoms, 243 k-points, 1,734-point k-mesh for the density of states): 31 s on 16 vCPUs (Intel Xeon)."]}}